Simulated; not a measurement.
{"formula": "RbZnP", "space_group": "P-6m2", "property": "refractive index and optical absorption", "method": {"name": "r²SCAN+rVV10 by independent particles, moved to HSE06's gap, without excitons, local fields, phonons or spin–orbit coupling", "program": "dft", "known_error": "In our tests on 54 crystals with direct gaps over 1.2 eV, it missed the refractive index measured below the gap by 3% on average, while Abbe numbers were about a quarter too high, and absorption near the edge was often only half the measured."}, "notes": ["The onsets share the error of HSE06's gap. In our tests on 150 semiconductors to which it gave 1 to 4 eV, HSE06 missed the measured gap by 0.3 eV on average, and was up to about 1 eV too narrow in ionic ones."], "caution": "Some of these results are doubtful; see the notes after them.", "structure": {"cell": {"a": 4.062, "c": 5.381}, "sites": [["Rb", "1a", 0, 0, 0], ["Zn", "1d", "1/3", "2/3", 0.5], ["P", "1f", "2/3", "1/3", 0.5]], "relaxed_in": "r²SCAN+rVV10", "starting_structure": "a calculated one from the Alexandria database"}, "values": {"refractive_index_at_long_wavelengths": 2.59, "electronic_permittivity": 6.73, "refractive_index_at_589_nm": 2.94, "refractive_index_at_589_nm_by_polarisation": {"across c": 3.2, "along c": 2.33}, "birefringence_at_long_wavelengths": 0.594, "birefringence_at_589_nm": 0.865, "abbe_number": null, "onset_of_direct_absorption_at_1_per_μm_eV": 1.59, "onset_above_band_gap_eV": 0.13, "onset_of_direct_absorption_at_10_per_μm_eV": 2.68, "direct_absorption_at_589_nm_per_μm": 2.5, "efficiency_of_an_ideal_solar_cell_0.5_μm_thick_by_direct_absorption_percent": 25.9}, "ground_state": {"method": "r²SCAN+rVV10", "program": "dft", "energy_above_hull_meV_per_atom": 0, "magnetic_order": "none"}, "notes_on_the_results": {"notes": ["Every transition is moved up by 0.40 eV, which makes the least direct gap 1.54 eV, as in HSE06. The band gap in HSE06 is 1.46 eV, and without phonons nothing is absorbed between the two.", "The transition across r²SCAN+rVV10's least direct gap, at Γ, is allowed: its Kane energy 2|p|²/m is 3.58 eV, as a mean over polarisations (5.4 across c and 0.00 along c). That is summed over the 2 transitions within about 0.03 eV of the lowest.", "Some polarisation reaches 1 per μm at 1.57 eV, and at 2.71 eV all of them do, a spread of 1.14 eV. By axis, it is first reached at 1.57 eV across c and 2.71 eV along c.", "Up to 9 eV, the mean ε₂, smoothed by 0.1 eV, has peaks of 8.3 at 3.1 eV, 9.0 at 3.9 eV and 11 at 4.8 eV.", "Light of 589 nm lies above the direct gap, so the index there is the real part of a complex one, which we haven't tested and which can change fast with the wavelength. The mean index rises by 0.4257 from 656 to 486 nm, for an Abbe number of 4.6, which doesn't count, since the crystal absorbs at or near those wavelengths.", "Sunlight (AM1.5G) offers 30.5 mA/cm² above the band gap of 1.46 eV, of which a film 500 nm thick on a mirror, with no reflection at its front, absorbs 24.3 by direct transitions. With only the radiative loss of a perfect absorber with that gap, a film's efficiency would be 25.9%.", "The remaining notes are on the crystal's structure and ground state.", "At its size, the gap in r²SCAN+rVV10 is typically 20 to 40% too narrow, by our tests, and can be under half the real one."]}, "run_times": {"this_property": ["HSE06 single point with band energies (3 atoms, 245 k-points, bands at 2 k-points): 9 s on 16 vCPUs (Intel Xeon).", "r²SCAN+rVV10 single point with independent-particle optics (3 atoms, 294 k-points, 28 bands, k·p interpolation between the k-points): 19 s on 4 vCPUs (Intel Xeon).", "r²SCAN+rVV10 single point with independent-particle optics (3 atoms, 294 k-points, 1 k-point for the optics, 6 empty bands): 11 s on 4 vCPUs (Intel Xeon).", "Together these used 4.4 vCPU-minutes."]}}